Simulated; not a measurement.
{"formula": "Y8Pd2Zn", "space_group": "C2/m", "property": "magnetic ground state among collinear orders", "method": {"name": "r²SCAN", "program": "dft", "known_error": "On metals with no moment on V to Ni or in an f shell in our tests, it told rightly whether a magnet has a net moment or is an antiferromagnet in 4 of 7, gave moments to 7 of 18 that have no magnetic order, and made weak magnets' moments several times too large. Its competing phases and elements may have used any of our builds. Put on one zero, their energies agreed within 0.13 meV per atom in nine of ten, but about one magnetic run in fifty ended in another state."}, "notes": ["The moments are spins alone, and a site's is that within a sphere whose radius is about 0.4 of its atom's shortest bond.", "A label such as Y1 counts that element's sites, in the structure's order."], "caution": "Some of these results are doubtful; see the notes after them.", "values": {"magnetic_order": "ferromagnetic", "kind_of_order_is_decided_in_this_method": true, "net_moment_μB_per_formula_unit": 0.44, "magnetisation_T": 0.017, "site_moments_μB": {"Y1": 0.1, "Y4": 0.05}, "spin_polarisation_at_fermi_level_percent": -4, "list_of_orders": [{"order": "parallel spins", "energy_meV_per_magnetic_atom": 0}, {"order": "no moments", "energy_meV_per_magnetic_atom": 5.8}]}, "structure": {"cell": {"a": 17.696, "b": 5.137, "c": 6.819, "beta": 106.4}, "sites": [["Y", "4i", 0.0924, 0, 0.4584], ["Y", "4i", 0.171, 0, 0.9802], ["Y", "4i", 0.3, 0, 0.6764], ["Y", "4i", 0.4649, 0, 0.2144], ["Pd", "4i", 0.3148, 0, 0.279], ["Zn", "2a", 0, 0, 0]], "relaxed_in": "r²SCAN", "starting_structure": "a calculated one from the Alexandria database"}, "ground_state": {"method": "r²SCAN", "program": "dft", "energy_above_hull_meV_per_atom": 45}, "notes_on_the_results": {"notes": ["By their coarse meshes of k-points, the list's energies can be several meV off.", "The polarisation is averaged over about 0.1 eV, and is negative since it favours the minority spin.", "DFT often gives a metal weak moments that the real one lacks, so this one's may not be real.", "This is the lowest state found from 11 collinear starts. The list's distances and energies, per magnetic atom, are from rougher runs with fewer k-points, on the structure relaxed from parallel spins. With the full k-points, and relaxed only where that promised a gain, the best other state lies 6.6 meV per magnetic atom higher. The atoms that count as magnetic here are 1/4 of the Y."]}}